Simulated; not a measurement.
{"formula": "Ca3AgAl3Ge2", "space_group": "P-62m", "property": "Bader charges", "method": {"name": "r²SCAN, with Bader's analysis of the density", "program": "our DFT code", "known_error": "In our tests on over 100 crystals, our DFT code's and VASP's mean charges of an element differed by 0.01 e in the median, and by about 0.3 e at most, in perchlorates, where our DFT code's match a calculation with all the electrons."}, "notes": ["A Bader charge is not an oxidation state: in a salt it's usually smaller, and in an alloy it also counts how the atoms share the space.", "Our own script averages the atoms' charges, and gives any maximum of the density on a bond between two like atoms of a non-metal or metalloid to those atoms.", "Electrons between the atoms, as in an electride, count as an atom's unless the density has a maximum there."], "structure": {"cell": {"a": 7, "c": 4.448}, "sites": [["Ca", "3f", 0.4281, 0, 0], ["Ag", "1a", 0, 0, 0], ["Al", "3g", 0.7618, 0, 0.5], ["Ge", "2d", "1/3", "2/3", 0.5]], "relaxed_in": "r²SCAN", "starting_structure": "a calculated one from the Alexandria database"}, "values": {"mean_charges_e": {"Ca": 1.34, "Ag": -1.85, "Al": 0.67, "Ge": -2.08}, "mean_basin_volumes_Å3": {"Ca": 13.8, "Ag": 30.1, "Al": 16.5, "Ge": 34.0}}, "ground_state": {"method": "r²SCAN", "program": "our DFT code", "energy_above_hull_meV_per_atom": 0, "magnetic_order": "none"}, "run_times": {"this_property": ["Our DFT code, r²SCAN single point with Bader charges (9 atoms, 539 k-points): 20 s on 4 vCPUs (AMD EPYC)."]}}